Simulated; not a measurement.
{"formula": "Ir2ZrAl", "space_group": "P4/mmm", "property": "relaxed structure and formation energy", "method": {"name": "r²SCAN", "program": "our DFT code", "known_error": "On alloys and other crystals with few anions or none in our tests, it missed measured formation enthalpies by 0.05 eV per atom and volumes by 1.5% on average. Its competing phases and elements may have used any of our builds. Put on one zero, their energies agreed within 0.13 meV per atom in nine of ten, but about one magnetic run in fifty ended in another state."}, "notes": ["A learned potential took the relaxation's first steps, and DFT finished it. No distortion of lower symmetry was looked for, except any that an order of spins or orbitals brings, so the crystal may be unstable against one.", "The values with spin–orbit coupling rest on a further run, with no atom moved. All the others leave it out. In our tests on six compounds, our DFT code and VASP differed by 0.01 eV per atom on average in the coupling's effect on the formation energy.", "The hull is built from a list of measured and predicted phases of these elements, in the same method. Most of those were relaxed by a learned potential and then loosely by DFT, which in a few left the potential's cell as it was.", "In our tests the cohesive energies of 22 transition metals missed by 0.4 eV per atom on average, and a compound carries its elements' errors in proportion.", "The states at the Fermi level are averaged over about 0.1 eV.", "The formation energy is relative to fcc Ir, ω-Zr (lower in r²SCAN than its usual form) and fcc Al."], "structure": {"cell": {"a": 3.004, "c": 6.879}, "sites": [["Ir", "2g", 0, 0, 0.2786], ["Zr", "1c", 0.5, 0.5, 0], ["Al", "1d", 0.5, 0.5, 0.5]], "relaxed_in": "r²SCAN", "before_relaxation": {"source": "a calculated one from the Alexandria database", "space_group": "P4/mmm", "cell": {"a": 3.016, "c": 6.957}, "sites": [["Ir", "2g", 0, 0, 0.2793], ["Zr", "1c", 0.5, 0.5, 0], ["Al", "1d", 0.5, 0.5, 0.5]]}}, "values": {"formation_energy_eV_per_atom": -0.976, "energy_above_hull_meV_per_atom": 39, "cohesive_energy_eV_per_atom": 6.86, "band_gap_eV": 0.0, "states_at_fermi_level_per_eV_per_atom": 0.39, "unenhanced_sommerfeld_coefficient_mJ_per_K2_per_mol_of_atoms": 0.93, "density_g_per_cm3": 13.45, "volume_Å3_per_atom": 15.51, "magnetic_order": "none", "formation_energy_with_spin_orbit_eV_per_atom": -0.957, "band_gap_with_spin_orbit_eV": 0.0, "states_at_fermi_level_with_spin_orbit_per_eV_per_atom": 0.4, "dimensions_of_bonding": 3, "is_polar": false, "nearest_neighbours_Å": {"Ir–Al": 2.61, "Ir–Zr": 2.86}, "neighbours": {"Ir": "4 Al at 2.61 Å, 4 Zr at 2.86 Å and 5 Ir (4 at 3.00 and 1 at 3.05 Å)", "Zr": "8 Ir at 2.86 Å and 4 Zr at 3.00 Å", "Al": "8 Ir at 2.61 Å and 4 Al at 3.00 Å"}, "shortest_distances_of_other_pairs_Å": {"Zr–Al": 3.44}, "lowest_mixture_of_other_formulas": [{"formula": "ZrIr5Al4", "space_group": "P4/mmm", "share_of_atoms": 0.625, "formation_energy_eV_per_atom": -1.04, "structure_is_from": "Alexandria"}, {"formula": "ZrIr", "space_group": "Cmcm", "share_of_atoms": 0.375, "formation_energy_eV_per_atom": -0.972, "structure_is_from": "the Materials Project"}], "energy_above_that_mixture_meV_per_atom": 39}, "notes_on_the_results": {"notes": ["Another structure of this formula, one from Alexandria in space group I4/mmm, lies 28 meV per atom below the crystal. That structure has a formation energy of −1.004 eV per atom and 15.8 Å³ per atom, and is listed with 4 atoms in its primitive cell. On its own mesh of k-points, that structure's gap is zero in r²SCAN.", "No lower state came from starting with parallel or opposed spins."]}, "run_times": {"relaxation_and_ground_state": ["The learned potential PET-MAD, first guess at the structure, which DFT may not use (4 atoms): 13 s on 4 vCPUs (AMD EPYC).", "Our DFT code, r²SCAN single point, 10 runs: from 5 s (4 atoms, 486 k-points, light settings) to 17 s (8 atoms, 256 k-points, spin-polarised, light settings) on 4 vCPUs (AMD EPYC), summing to 84 s.", "Our DFT code, r²SCAN relaxation (4 atoms, 576 k-points, 6 steps): 12 s on 4 vCPUs (AMD EPYC).", "Our DFT code, r²SCAN relaxation (4 atoms, 3,388 k-points, 6 steps): 12 s on 16 vCPUs (AMD EPYC).", "Our DFT code, r²SCAN single point with band energies (4 atoms, 648 k-points, bands at 313 k-points): 10 s on 4 vCPUs (AMD EPYC).", "Our DFT code, r²SCAN single point with density of states (4 atoms, 2,250 k-points): 13 s on 4 vCPUs (AMD EPYC).", "Our DFT code, r²SCAN+SOC single point with density of states (4 atoms, 2,250 k-points): 22 s on 16 vCPUs (AMD EPYC).", "Together these used 18 vCPU-minutes."]}}